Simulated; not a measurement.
{"formula": "ZrSiO4", "space_group": "I4_1/amd", "property": "an insulator's quasiparticle gap, as photoemission measures it", "method": {"name": "a repeat of G₀W₀, starting from the crystal as relaxed in r²SCAN", "program": "VASP 6.6.1", "settings": {"start": "r²SCAN"}, "as_run": ["G₀W₀ was repeated only on a coarser k-mesh and with the smaller bases, with no estimate of the repeat's own error. The corrections for finer meshes and for the largest basis are our DFT code's in both results, and are unchecked."], "by_quantity": ["band gap, least direct gap: G₀W₀ from r²SCAN"], "the_first_calculation_in_general": "One step of many-body perturbation theory corrects a starting functional's band edges for screened exchange and correlation. Excitons, phonons and spin–orbit coupling, which usually lower absorption edges, are left out. Started from r²SCAN it averaged 0.1 eV above 24 simple solids' measured gaps, and started from HSE06 0.3, scattering by 0.2. From r²SCAN, shallow filled d levels left gaps too narrow, by 1.4 eV in CuCl and 0.5 in ZnO, probably partly because our basis is incomplete. Our DFT code calculates the quasiparticle levels. Our own scripts extrapolate them in plane waves and k-points, interpolate the corrections onto the crystal's denser bands, and for heavy atoms may estimate spin–orbit coupling from its effect in r²SCAN."}, "caution": "Some of these results are doubtful; see the notes after them.", "structure": {"origin_choice": 2, "cell": {"a": 6.624, "c": 5.988}, "sites": [["Zr", "4a", 0, 0.75, 0.125], ["Si", "4b", 0, 0.25, 0.375], ["O", "16h", 0, 0.066, 0.1959]], "relaxed_in": "r²SCAN", "starting_structure": "a measured one from the Crystallography Open Database"}, "values": {"band_gap_by_G₀W₀_from_r²SCAN_in_eV": 7.26, "least_direct_gap_by_G₀W₀_from_r²SCAN_in_eV": 7.55, "excess_of_the_least_direct_gap_over_the_band_gap_by_G₀W₀_from_r²SCAN_in_eV": 0.28}, "notes_on_the_results": {"notes": ["VASP repeated G₀W₀ from r²SCAN on the ground state's structure, with its own PAW files, on 32 k-points. A band edge lies off that mesh, so the two codes are taken to differ there as they do on it. VASP also repeated the runs that extrapolate the basis, up to a cutoff of 165 eV in the screening, on a coarse mesh. The corrections for finer meshes and higher cutoffs are our DFT code's.", "Band gap by G₀W₀: 7.26 eV with VASP's runs in place of those of our DFT code, against 7.30 from our DFT code alone. The least direct gap is 7.55 eV, against 7.59.", "G₀W₀ was repeated only on a coarser k-mesh and with the smaller bases, with no estimate of the repeat's own error. The corrections for finer meshes and for the largest basis are our DFT code's in both results, and are unchecked."]}, "run_times": {"this_calculation": ["VASP, G₀W₀@r²SCAN quasiparticle energies with their ground state, 4 runs (12 atoms): from 86 s (4 k-points, 336 bands, 100 eV screening cutoff) to 17 min (32 k-points, 336 bands, 100 eV screening cutoff) on 16 vCPUs, summing to 24 min."]}}